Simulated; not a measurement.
{"formula": "Y4PSe2", "space_group": "R-3m", "property": "a calculation that gave no result", "of": {"calculation": "magnetocrystalline anisotropy", "settings": {"functional": "r2SCAN", "self-consistent": false}}, "method": {"name": "magnetocrystalline anisotropy, for the crystal as relaxed in r²SCAN+rVV10", "program": "dft"}, "notes": ["The remaining notes are on the crystal's structure and ground state.", "r²SCAN+rVV10 can give a metal moments that are too large, or that the real one lacks, and can choose the wrong order."], "caution": "The crystal's structure or ground state is in some doubt; see the notes after the results.", "structure": {"cell": {"a": 3.947, "c": 39.36}, "sites": [["Y", "6c", 0, 0, 0.1311], ["Y", "6c", 0, 0, 0.2939], ["P", "3a", 0, 0, 0], ["Se", "6c", 0, 0, 0.4191]], "relaxed_in": "r²SCAN+rVV10", "starting_structure": "a calculated one from the Alexandria database"}, "ground_state": {"method": "r²SCAN+rVV10", "program": "dft", "energy_above_hull_meV_per_atom": 19, "magnetic_order": "antiferromagnetic", "kind_of_order_is_decided_in_this_method": false}, "notes_on_the_results": {"notes": ["The anisotropy is not settled, since the spins' response to spin–orbit coupling could not be solved.", "The remaining notes are on the crystal's structure and ground state.", "The magnetic order is undecided, since the lowest states are too close to rank with confidence."]}, "run_times": {"this_calculation": ["r²SCAN single point with force-theorem magnetic anisotropy, stopped by an error (14 atoms, 121 k-points, spin-polarised): 55 s on 16 vCPUs (Intel Xeon)."]}}